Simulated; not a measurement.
{"formula": "CsDyMo2O8", "space_group": "P2/c", "property": "phonon spectrum", "method": {"name": "harmonic phonons by finite displacements in r²SCAN", "program": "Our DFT code for the forces and phonopy 4.13 for the interpolation, with our own scripts for the force constants and sums", "known_error": "In our tests of r²SCAN on insulators without moments, the highest optical frequency at Γ, without any longitudinal shift, was typically 1.3% from the measured one (91 crystals) and the entropy at 298 K 1.2% (62), with nine in ten within about 6 and 4%, but one soft polar mode was 30% too low."}, "notes": ["The force constants are from frozen waves at 8 distinct wavevectors, on a superlattice that is at least 10 Å across.", "The LO–TO splitting is from Born charges and ε∞ found by perturbation theory in our DFT code with r²SCAN.", "The sums over the modes are given whether or not the crystal survives to each temperature, and leave out anharmonicity and thermal expansion.", "The sums also lack the part of the 4f electrons that are held in the core.", "An instability between the calculated wavevectors could be missed, as could a weak one to a uniform strain.", "The Debye temperature is that of a Debye spectrum with the same mean frequency, and can lie far from the usual one, which rests on the sound waves.", "The dispersion's lines are in the reciprocal axes of the conventional cell, and run from Γ up to the wave that doubles the primitive cell. A point with * is interpolated, which is least sure for the lowest branches, and can make a real mode imaginary. At ζ = 0 the longitudinal modes have their shift for that direction.", "Wavevectors q are in the reciprocal axes of the conventional cell.", "Our tests of these vibrations against measurement had no crystal with a partly filled 4f shell in the core.", "The remaining notes are on the crystal's structure and ground state.", "Dy is calculated as trivalent, with its 4f electrons held in the core, so their moment and levels are left out. Its PAW file is pslibrary's, regenerated with an added f projector that was set by agreement with VASP.", "The gap in r²SCAN is usually too narrow, but the 4f levels that are left out, above all Pr's and Tb's, can really lie inside a wide gap, and make the real one narrower still."], "caution": "Some of these results are doubtful; see the notes after them.", "values": {"has_imaginary_modes": null, "highest_frequency_cm-1": 970, "optical_frequencies_at_gamma_cm-1": [36, 43, 49, 50, 59, 66, 71, 78, 88, 93, 98, 103, 108, 122, 124, 128, 129, 129, 138, 138, 160, 162, 170, 170, 178, 188, 204, 216, 224, 227, 248, 248, 262, 272, 300, 318, 318, 331, 354, 356, 358, 359, 372, 379, 382, 386, 397, 400, 405, 415, 426, 443, 458, 704, 727, 730, 744, 757, 767, 826, 833, 854, 871, 879, 880, 930, 930, 950, 970], "frequencies_at_zone_boundary_cm-1": {"q = (1/2, 0, 0)": [14, 19, 38, 41, 41, 48, 51, 55, 68, 74, 79, 90, 90, 92, 103, 116, 117, 122, 124, 128, 129, 135, 139, 155, 162, 170, 174, 180, 199, 204, 220, 223, 225, 250, 252, 258, 273, 301, 316, 330, 331, 350, 357, 358, 358, 372, 380, 383, 386, 397, 400, 406, 418, 426, 451, 455, 706, 730, 743, 748, 757, 767, 829, 859, 865, 869, 877, 877, 939, 943, 967, 968], "q = (0, 0, 1/2)": [29, 29, 42, 42, 47, 47, 62, 62, 65, 65, 70, 70, 104, 104, 113, 113, 126, 126, 142, 142, 151, 151, 158, 158, 169, 169, 198, 198, 204, 204, 214, 214, 231, 231, 231, 231, 283, 283, 316, 316, 338, 338, 356, 356, 358, 358, 389, 389, 396, 396, 410, 410, 437, 437, 437, 437, 710, 710, 739, 739, 804, 804, 844, 844, 874, 874, 880, 880, 931, 931, 958, 958], "q = (1/2, 1/2, 0)": [33, 34, 49, 50, 51, 52, 56, 57, 72, 81, 95, 102, 105, 110, 110, 114, 120, 125, 127, 130, 136, 138, 147, 152, 157, 173, 176, 199, 205, 207, 213, 216, 237, 238, 252, 256, 260, 273, 289, 301, 323, 352, 354, 356, 359, 385, 386, 388, 391, 403, 413, 415, 420, 423, 438, 440, 698, 710, 760, 792, 795, 801, 810, 823, 838, 847, 880, 927, 941, 941, 943, 945], "q = (0, 1/2, 0)": [34, 36, 48, 49, 50, 54, 57, 59, 72, 81, 99, 101, 105, 107, 111, 119, 119, 121, 125, 136, 137, 144, 152, 156, 156, 172, 176, 195, 198, 205, 209, 216, 233, 240, 252, 256, 260, 269, 290, 300, 322, 354, 356, 358, 358, 386, 386, 388, 390, 402, 413, 414, 423, 426, 437, 440, 700, 710, 757, 790, 795, 802, 802, 831, 840, 840, 881, 930, 932, 937, 949, 951], "q = (1/2, 0, 1/2)": [34, 34, 41, 41, 48, 48, 56, 56, 69, 69, 74, 74, 99, 99, 118, 118, 120, 120, 141, 141, 144, 144, 163, 163, 170, 170, 195, 195, 201, 201, 220, 220, 228, 228, 236, 236, 286, 286, 316, 316, 329, 329, 349, 349, 363, 363, 389, 389, 396, 396, 409, 409, 436, 436, 440, 440, 714, 714, 738, 738, 809, 809, 841, 841, 868, 868, 875, 875, 948, 948, 951, 951], "q = (0, 1/2, 1/2)": [45, 45, 52, 52, 62, 62, 73, 73, 86, 86, 91, 91, 105, 105, 116, 116, 124, 124, 131, 131, 152, 152, 161, 161, 186, 186, 192, 192, 205, 205, 209, 209, 227, 227, 235, 235, 261, 261, 310, 310, 320, 320, 357, 357, 358, 358, 390, 390, 402, 402, 422, 422, 429, 429, 436, 436, 706, 706, 779, 779, 784, 784, 803, 803, 869, 869, 899, 899, 934, 934, 950, 950], "q = (1/2, 1/2, 1/2)": [48, 48, 52, 52, 57, 57, 69, 69, 85, 85, 90, 90, 108, 108, 113, 113, 127, 127, 130, 130, 150, 150, 159, 159, 188, 188, 192, 192, 207, 207, 212, 212, 226, 226, 235, 235, 264, 264, 310, 310, 321, 321, 355, 355, 358, 358, 389, 389, 402, 402, 420, 420, 429, 429, 436, 436, 705, 705, 781, 781, 784, 784, 809, 809, 861, 861, 901, 901, 941, 941, 944, 944]}, "dispersion_cm-1": {"(ζ, 0, 0)": {"ζ = 0": [0, 0, 0, 36, 43, 49, 51, 59, 71, 78, 82, 88, 95, 98, 103, 108, 122, 124, 128, 129, 131, 138, 139, 160, 162, 170, 173, 178, 189, 204, 216, 224, 227, 248, 248, 262, 272, 301, 318, 327, 331, 354, 356, 357, 359, 372, 380, 383, 386, 397, 400, 405, 415, 426, 451, 458, 704, 730, 744, 748, 757, 767, 826, 854, 868, 871, 879, 880, 930, 950, 966, 970], "ζ = 1/4*": [10, 13, 26, 38, 43, 48, 49, 58, 73, 76, 80, 89, 93, 94, 103, 111, 119, 124, 128, 129, 131, 134, 139, 157, 162, 171, 175, 176, 194, 204, 219, 222, 226, 249, 251, 259, 273, 301, 318, 328, 331, 352, 357, 357, 358, 372, 380, 383, 386, 397, 400, 405, 416, 426, 451, 456, 705, 730, 743, 748, 757, 767, 828, 856, 869, 869, 878, 879, 934, 947, 966, 969], "ζ = 1/2": [14, 19, 38, 41, 41, 48, 51, 55, 68, 74, 79, 90, 90, 92, 103, 116, 117, 122, 124, 128, 129, 135, 139, 155, 162, 170, 174, 180, 199, 204, 220, 223, 225, 250, 252, 258, 273, 301, 316, 330, 331, 350, 357, 358, 358, 372, 380, 383, 386, 397, 400, 406, 418, 426, 451, 455, 706, 730, 743, 748, 757, 767, 829, 859, 865, 869, 877, 877, 939, 943, 967, 968]}, "(0, ζ, 0)": {"ζ = 0": [0, 0, 0, 36, 43, 50, 53, 59, 66, 71, 78, 88, 93, 98, 103, 112, 122, 124, 128, 129, 129, 138, 139, 160, 168, 170, 177, 188, 202, 204, 216, 224, 227, 248, 262, 271, 272, 301, 318, 318, 331, 354, 356, 357, 359, 372, 379, 382, 386, 397, 400, 407, 415, 426, 443, 458, 727, 730, 744, 757, 758, 767, 826, 833, 871, 879, 880, 915, 930, 936, 950, 970], "ζ = 1/4*": [29, 34, 38, 41, 50, 56, 60, 63, 67, 73, 74, 95, 99, 104, 114, 117, 118, 122, 124, 128, 131, 139, 141, 153, 171, 178, 180, 191, 196, 202, 212, 220, 231, 251, 254, 262, 264, 285, 294, 319, 326, 354, 357, 359, 359, 383, 384, 386, 391, 392, 400, 414, 417, 433, 441, 446, 709, 714, 752, 772, 775, 786, 817, 832, 857, 864, 877, 925, 931, 936, 949, 961], "ζ = 1/2": [34, 36, 48, 49, 50, 54, 57, 59, 72, 81, 99, 101, 105, 107, 111, 119, 119, 121, 125, 136, 137, 144, 152, 156, 156, 172, 176, 195, 198, 205, 209, 216, 233, 240, 252, 256, 260, 269, 290, 300, 322, 354, 356, 358, 358, 386, 386, 388, 390, 402, 413, 414, 423, 426, 437, 440, 700, 710, 757, 790, 795, 802, 802, 831, 840, 840, 881, 930, 932, 937, 949, 951]}, "(0, 0, ζ)": {"ζ = 0": [0, 0, 0, 36, 43, 49, 51, 59, 67, 71, 78, 88, 98, 103, 104, 108, 122, 124, 128, 129, 138, 139, 160, 162, 164, 170, 170, 178, 188, 204, 216, 224, 228, 248, 248, 262, 272, 301, 318, 318, 331, 354, 356, 359, 367, 372, 379, 386, 397, 400, 405, 406, 415, 426, 443, 458, 704, 727, 730, 744, 757, 826, 833, 854, 871, 879, 880, 882, 930, 931, 950, 970], "ζ = 1/4*": [13, 20, 35, 39, 40, 53, 55, 58, 62, 69, 76, 89, 102, 105, 106, 110, 125, 125, 135, 135, 142, 143, 156, 163, 170, 170, 178, 184, 192, 205, 216, 220, 228, 243, 244, 253, 268, 304, 306, 320, 330, 354, 354, 359, 359, 366, 386, 390, 395, 396, 399, 413, 425, 427, 443, 451, 705, 718, 733, 743, 777, 821, 836, 852, 872, 877, 880, 881, 931, 931, 952, 966], "ζ = 1/2": [29, 29, 42, 42, 47, 47, 62, 62, 65, 65, 70, 70, 104, 104, 113, 113, 126, 126, 142, 142, 151, 151, 158, 158, 169, 169, 198, 198, 204, 204, 214, 214, 231, 231, 231, 231, 283, 283, 316, 316, 338, 338, 356, 356, 358, 358, 389, 389, 396, 396, 410, 410, 437, 437, 437, 437, 710, 710, 739, 739, 804, 804, 844, 844, 874, 874, 880, 880, 931, 931, 958, 958]}}, "density_of_states": {"bin_width_cm-1": 50, "percent_of_modes": [6, 11, 14, 9, 9, 4, 5, 11, 8, 0, 0, 0, 0, 0, 4, 4, 4, 4, 5, 2]}, "mean_frequency_cm-1": 356, "mean_frequency_by_element_cm-1": {"Cs": 55, "Dy": 129, "Mo": 285, "O": 439}, "debye_temperature_of_the_mean_frequency_K": 683, "widest_gap_cm-1": 240, "branch_groups": [{"branches": 56, "range_cm-1": [0, 458], "kinetic_energy_percent": {"O": 61, "Mo": 17, "Cs": 11, "Dy": 11}}, {"branches": 16, "range_cm-1": [698, 970], "kinetic_energy_percent": {"O": 85, "Mo": 15}}], "zero_point_energy_meV_per_atom": 66.2, "vibrational_free_energy_meV_per_atom": {"50 K": 66, "100 K": 62, "200 K": 49, "298 K": 27, "600 K": -75, "1000 K": -265}, "vibrational_entropy_J_per_K_mol_atoms": {"50 K": 3.4, "100 K": 8.6, "200 K": 17.6, "298 K": 24.6, "600 K": 39.4, "1000 K": 51.4}, "isochoric_heat_capacity_J_per_K_mol_atoms": {"50 K": 5.2, "100 K": 10.2, "200 K": 15.9, "298 K": 19.0, "600 K": 22.8, "1000 K": 24.1}, "isochoric_specific_heat_at_298_K_J_per_g_K": 0.37, "mean_on_site_force_constant_N_per_m": {"Cs": 27, "Dy": 211, "Mo": 914, "O": 254}, "rms_displacement_along_one_axis_at_298_K_Å": null, "rms_displacement_along_one_axis_at_0_K_Å": null, "rms_displacement_by_axis_at_298_K_Å": null}, "structure": {"cell": {"a": 9.664, "b": 5.029, "c": 7.977, "beta": 93.07}, "sites": [["Cs", "2e", 0, 0.062, 0.25], ["Dy", "2f", 0.5, 0.9987, 0.25], ["Mo", "4g", 0.3066, 0.479, 0.4871], ["O", "4g", 0.1423, 0.3879, 0.9741], ["O", "4g", 0.3162, 0.2596, 0.3132], ["O", "4g", 0.3161, 0.2635, 0.6639], ["O", "4g", 0.4343, 0.2494, 0.9958]], "relaxed_in": "r²SCAN", "starting_structure": "a calculated one from the Materials Project"}, "ground_state": {"method": "r²SCAN", "program": "our DFT code", "energy_above_hull_meV_per_atom": 0, "magnetic_order_without_4f_moments": "none"}, "notes_on_the_results": {"notes": ["The optical frequencies at Γ are without the shift of the longitudinal modes, which takes none above the highest.", "The zone's boundary is listed only where a wave doubles the cell. The softest mode there has 31% of its kinetic energy on Mo, 27% on Dy, 21% on Cs and 21% on O.", "A mode at Γ or on the zone's boundary is too soft, beside the calculation's noise, to be sure of its frequency or that it's real, so the displacements are unsettled and may be far off, and the sums at 50 to 200 K are less sure than the rest."]}, "run_times": {"this_property": ["Our DFT code, r²SCAN single point (24 atoms, 32 k-points): 25 s on 4 vCPUs (AMD EPYC).", "Our DFT code, r²SCAN single point, 165 runs: from 9 s (24 atoms, 32 k-points) to 33 s (48 atoms, 16 k-points) on 16 vCPUs, summing to 49 min.", "Our DFT code, r²SCAN DFPT permittivity and Born charges with their ground state (24 atoms, 32 k-points): 2.8 min on 16 vCPUs (AMD EPYC).", "phonopy, phonon spectrum and thermal properties from given force constants (24 atoms): 5 s on 4 vCPUs (AMD EPYC).", "phonopy, phonon density of states from given force constants (24 atoms): 3 s on 4 vCPUs (AMD EPYC).", "phonopy, phonon dispersion from given force constants (24 atoms): 1 s on 4 vCPUs (AMD EPYC).", "Together these used 14 vCPU-hours."]}}